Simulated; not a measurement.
{"material": "amorphous In₄₂Zn₃₅Ga₂₃ oxide", "nominal_atomic_percent": {"Ga": 9.89, "In": 18.06, "O": 56.99, "Zn": 15.05}, "how_its_cells_were_made": "The learned potential PET-MAD-S 1.6 cooled 6 melts of about 100 atoms (starting temperature 3200 to 3600 K) at 70 to 220 K/ps, with its pressure corrected to DFT's, to 45% of their starting temperature, and then to 300 K in a few ps. VASP, in r²SCAN+rVV10 without spin, then relaxed each glass's atoms and volume at 0 K. Springs kept the hot anions from pairing. So fast a quench leaves more disorder than a real glass has, and the composition may really crystallise or unmix.", "cell": "Number 5 of 6. One cell's values scatter about the glass's.", "atoms_in_the_cell": {"Ga": 10, "In": 18, "O": 57, "Zn": 15}, "structure": {"method": "A learned potential's quench, last relaxed in r²SCAN+rVV10 by our DFT code.", "cubic_cell_side_angstrom": 10.818, "positions_angstrom": {"Ga": [[10.56, 2.05, 3.32], [4.91, 2.48, 3.71], [3.06, 10.37, 9.85], [1.48, 1.12, 7.73], [3.36, 6.0, 7.08], [8.27, 9.02, 9.23], [10.13, 3.62, 8.04], [0.54, 8.08, 3.58], [7.17, 9.04, 6.58], [7.64, 1.77, 8.82]], "In": [[0.81, 5.11, 2.48], [2.82, 5.58, 10.4], [6.09, 4.96, 5.51], [8.64, 6.75, 4.18], [6.03, 4.88, 8.79], [2.25, 2.98, 4.87], [0.76, 8.78, 7.77], [5.6, 10.42, 1.46], [5.64, 6.15, 1.74], [3.2, 8.34, 2.07], [5.41, 7.71, 9.71], [5.2, 8.24, 4.51], [9.23, 10.28, 3.98], [1.4, 0.16, 1.68], [5.45, 2.7, 0.46], [8.15, 8.49, 1.43], [2.21, 10.69, 4.93], [8.21, 4.53, 2.13]], "O": [[1.12, 8.85, 1.9], [2.09, 6.69, 3.02], [2.33, 10.06, 6.99], [2.43, 4.97, 5.73], [4.35, 9.37, 8.97], [7.25, 5.33, 7.19], [1.29, 1.56, 5.99], [5.83, 1.55, 7.8], [8.43, 10.12, 5.85], [9.46, 8.39, 3.07], [5.19, 6.1, 3.91], [6.79, 3.17, 9.71], [4.05, 6.24, 8.84], [7.17, 7.7, 5.25], [1.47, 4.29, 0.59], [7.57, 6.66, 2.29], [2.96, 1.19, 8.92], [9.59, 8.07, 8.11], [8.04, 4.72, 4.33], [9.9, 5.67, 1.52], [6.26, 2.79, 5.01], [5.54, 9.85, 6.06], [8.87, 1.33, 10.28], [9.52, 9.16, 10.69], [3.32, 10.24, 0.9], [1.38, 9.61, 9.73], [9.3, 2.77, 1.95], [5.53, 0.74, 10.55], [0.94, 2.84, 8.44], [10.74, 0.06, 7.95], [0.47, 3.67, 3.88], [6.82, 8.98, 10.71], [10.05, 5.08, 6.97], [4.43, 7.28, 6.27], [10.2, 0.39, 2.34], [1.09, 6.75, 10.11], [6.4, 6.05, 10.46], [5.24, 1.52, 2.23], [1.6, 1.31, 3.35], [3.31, 9.16, 4.02], [0.43, 9.52, 4.73], [1.74, 7.05, 7.19], [4.64, 4.33, 7.14], [7.72, 10.65, 8.43], [7.59, 10.4, 2.32], [8.77, 2.44, 7.4], [6.96, 8.1, 8.17], [3.96, 6.93, 0.71], [3.9, 1.41, 4.97], [5.37, 8.51, 2.37], [10.7, 6.52, 4.39], [0.8, 1.4, 0.12], [3.88, 3.59, 10.07], [9.41, 1.56, 4.72], [6.19, 4.11, 1.83], [3.61, 3.77, 3.47], [9.57, 4.15, 9.73]], "Zn": [[10.12, 2.77, 0.13], [8.56, 0.9, 1.32], [9.45, 0.7, 6.67], [10.43, 0.12, 9.89], [5.79, 10.7, 8.86], [4.32, 2.65, 8.29], [5.5, 1.03, 6.0], [3.91, 8.98, 7.03], [0.47, 8.31, 0.12], [8.27, 3.01, 5.31], [8.76, 6.43, 7.56], [0.69, 5.86, 6.04], [2.02, 2.73, 10.16], [3.33, 5.62, 4.1], [10.58, 5.5, 10.5]]}}, "density": {"method": "The volume that VASP's r²SCAN+rVV10 gave after the learned potential's quench.", "known_error": "It was 4% from the measured density (root mean square) in 45 oxide glasses and dense films.", "g_per_cm3": 6.11}, "thermal_conductivity": {"method": "Calculated by the harmonic theory of Allen and Feldman, in r²SCAN+rVV10 without spin, by our plane-wave PAW DFT code. That relaxed the cell's atoms again at its volume, to 0.003 eV/Å, and found its force constants by perturbation theory, at 500 eV and Γ. They were interpolated to 4×4×4 wavevectors, with the long-ranged forces of the Born charges. A mode's diffusivity sums its couplings to the others by the heat flux, and we gave that sum's delta function a Gaussian's standard deviation of 0.98 meV, which is four spacings of the lower half of the modes. The modes have Bose–Einstein statistics, and the structure is frozen at every temperature. Anharmonicity, the long free paths of sound waves, any electrons' heat and a film's interfaces are left out.", "known_error": "It usually reads low, and it failed its check on films. For about 55 bulk oxide glasses at room temperature, it gave a median 0.8 of the measured value, and 0.65 to 1.1 for eight in ten. About a quarter of those were measured as diffusivities, which we multiplied by our own heat capacities. For 19 oxide and nitride films the median was 0.8 too, but that range was 0.5 to 1.6, and it predicted the changes between one laboratory's films no better than assuming none. In–Zn and In–Ga–Zn oxides read 0.45 to 0.75, and no oxide of Hf or Zr could be checked. Other temperatures are nearly unchecked, and the cold values can be much lower still, as Si₃N₄'s was at 100 K.", "at_300_k_w_per_m_k": 0.761, "along_x_y_and_z_at_300_k_w_per_m_k": [0.792, 0.776, 0.716], "by_temperature_w_per_m_k": {"100 K": 0.441, "150 K": 0.57, "200 K": 0.658, "250 K": 0.719, "300 K": 0.761, "400 K": 0.812, "500 K": 0.84, "600 K": 0.856}}, "dielectric_response": {"method": "Perturbation theory in r²SCAN+rVV10 by our DFT code, on a shifted 2×2×2 mesh, with the ions' part from the harmonic modes at Γ. One soft mode can dominate that part in a cell.", "known_error": "These weren't themselves checked against measurements. In 356 oxide cells both constants were a median 2% above those of a method in VASP, whose static constant erred by about 25% against measured oxides. That one was 1.6 to 1.8 times too high for five of nine films with much La or Zr, and only 0.4 to 0.6 of the four highest measured constants, those of Nb₂O₅, SrTa₂O₆, LaLuO₃ and a bismuth borate.", "electronic_dielectric_constant": 4.26, "static_dielectric_constant": 14.1, "mean_born_charges_e": {"Ga": 2.98, "In": 3.21, "O": -2.09, "Zn": 2.11}}, "notes_on_the_results": {"remarks": ["1 of the 6 melts showed Bragg peaks at first, and ended amorphous only when cooled again, faster."]}, "run_times": ["r²SCAN+rVV10 relaxation, perturbation theory with a field and Allen–Feldman sums in our DFT code (100 atoms): 735 s on 16 vCPUs (AMD EPYC)."]}